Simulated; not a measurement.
{"formula": "Pb4O(BO3)(PO4)", "space_group": "P2_1/c", "property": "orbital make-up of the electronic states", "method": {"name": "r²SCAN, with Löwdin's projections of the states", "program": "our DFT code", "known_error": "In our tests on 61 crystals, our DFT code and VASP agreed within 0.05 eV on a centre and 1 point on a share nine times in ten, but another choice of orbitals often changes a share by 10 to 60% of itself, and typically moves a centre by 0.1 eV, or by 0.3 for an early metal's d and 0.7 for a metal's p."}, "notes": ["Our DFT code projects the states on free atoms' orbitals, made orthogonal by Löwdin's method, and our own script averages over energy, so counts and shares are approximate.", "A shell's centre is the mean energy of the middle 80% of its filled states, over all its element's atoms, and its marks are the means around their 10% and 90% points. Its count includes its share of the bonds, so a formally empty shell has one too.", "What a shell has below the lowest energy that is counted, as in the 2s bands of N, O and F, is left out, so its count can be short.", "Energies are from the valence-band top, and states are counted down to −12 eV, or −17 for Pb 6s. A shell may have gaps between its marks, so its centre is a mean and needn't be a level. Weight in a distant band can pull a mark far out, and the centre too.", "The shares of the highest filled and the lowest empty state are means over any states that are degenerate with them. Those within 0.3 eV can differ, since a flatter band nearby can outweigh that state.", "The rest of the states lies in shells that aren't named, such as most elements' outer s, or in no orbital, as between the atoms.", "These states are calculated without spin–orbit coupling, which would split Pb 6p.", "The remaining notes are on the crystal's structure and ground state.", "The gap in r²SCAN is typically 20 to 30% too narrow, by our tests.", "With spin–orbit coupling a gap in r²SCAN is usually too narrow, so it needn't be nearer the real one than the gap without."], "caution": "The crystal's structure or ground state is in some doubt; see the notes after the results.", "structure": {"cell": {"a": 10.202, "b": 7.029, "c": 13.004, "beta": 112.93}, "sites": [["Pb", "4e", 0.0465, 0.1966, 0.4247], ["Pb", "4e", 0.2594, 0.0086, 0.7938], ["Pb", "4e", 0.2724, 0.5085, 0.7688], ["Pb", "4e", 0.3662, 0.7278, 0.0674], ["B", "4e", 0.0398, 0.7396, 0.3585], ["P", "4e", 0.3974, 0.2503, 0.1031], ["O", "4e", 0.0251, 0.126, 0.5983], ["O", "4e", 0.0347, 0.0973, 0.2123], ["O", "4e", 0.1851, 0.7484, 0.8859], ["O", "4e", 0.2098, 0.7202, 0.1639], ["O", "4e", 0.2941, 0.0821, 0.0917], ["O", "4e", 0.3242, 0.1093, 0.5055], ["O", "4e", 0.4323, 0.1417, 0.7141], ["O", "4e", 0.4627, 0.6767, 0.4022]], "relaxed_in": "r²SCAN", "starting_structure": "a measured one from the Crystallography Open Database"}, "values": {"filled_shells": {"Pb 6s": {"electrons_per_atom": 1.8, "centre_eV": -5.43, "lower_mark_eV": -7.8, "upper_mark_eV": -0.6}, "Pb 6p": {"electrons_per_atom": 1.0, "centre_eV": -3.09, "lower_mark_eV": -6.3, "upper_mark_eV": -0.7}, "B 2p": {"electrons_per_atom": 1.0, "centre_eV": -4.5, "lower_mark_eV": -6.7, "upper_mark_eV": -2.8}, "P 3p": {"electrons_per_atom": 1.1, "centre_eV": -5.16, "lower_mark_eV": -6.4, "upper_mark_eV": -3.4}, "O 2p": {"electrons_per_atom": 5.0, "centre_eV": -2.86, "lower_mark_eV": -6.3, "upper_mark_eV": -0.7}}, "shares_within_0.3_eV_of_the_valence_band_top_percent": {"O 2p": 72, "Pb 6s": 19, "Pb 6p": 7, "the rest": 2}, "shares_within_0.3_eV_of_the_conduction_band_bottom_percent": {"Pb 6p": 72, "O 2p": 9, "Pb 6s": 4, "P 3p": 1, "B 2p": 1, "the rest": 14}, "shares_of_the_highest_filled_state_percent": {"O 2p": 71, "Pb 6s": 19, "Pb 6p": 8, "the rest": 2}, "shares_of_the_lowest_empty_state_percent": {"Pb 6p": 73, "O 2p": 5, "Pb 6s": 5, "P 3p": 1, "the rest": 16}}, "ground_state": {"method": "r²SCAN", "program": "our DFT code", "energy_above_hull_meV_per_atom": 0, "magnetic_order": "none"}, "notes_on_the_results": {"notes": ["The remaining notes are on the crystal's structure and ground state.", "The ground state's band edges weren't searched for again with spin–orbit coupling, so its gap with that may be too wide."]}, "run_times": {"this_property": ["Our DFT code, r²SCAN single point with density of states (56 atoms, 36 k-points, 240-point k-mesh for the density of states): 4.5 min on 16 vCPUs (AMD EPYC)."]}}